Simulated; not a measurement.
{"formula": "EuAuP", "space_group": "P6_3/mmc", "property": "band gap", "method": {"name": "HSE06, without phonons or spin–orbit coupling", "program": "dft", "known_error": "In our tests HSE06 closed several narrow gaps, of up to 0.3 eV, and an optical one of 0.75 eV. A zero can also be false where the real crystal has a lower symmetry."}, "notes": ["The run keeps the crystal's symmetry, so it could miss a gap that needs orbitals or charges to order.", "The remaining notes are on the crystal's structure and ground state.", "r²SCAN puts Eu's filled 4f levels too high, which narrows the gap of a compound of divalent Eu or closes it, and its volume can be 5% too small.", "r²SCAN can choose the wrong magnetic order in a metal."], "caution": "The crystal's structure or ground state is in some doubt; see the notes after the results.", "structure": {"cell": {"a": 4.292, "c": 8.288}, "sites": [["Eu", "2a", 0, 0, 0], ["Au", "2c", "1/3", "2/3", 0.25], ["P", "2d", "1/3", "2/3", 0.75]], "relaxed_in": "r²SCAN", "starting_structure": "a measured one from the Crystallography Open Database"}, "values": {"band_gap_eV": 0.0}, "ground_state": {"method": "r²SCAN", "program": "dft", "energy_above_hull_meV_per_atom": 0, "band_gap_eV": 0.0, "band_gap_with_spin_orbit_eV": 0.0, "magnetic_order": "ferromagnetic"}, "notes_on_the_results": {"notes": ["Neither spin has a gap at the Fermi level in HSE06.", "The remaining notes are on the crystal's structure and ground state.", "Spin–orbit coupling takes the ground state's density of states at the Fermi level from 0.23 to 0.55 per eV per atom. So large a change may come from a sharp peak, and is then unreliable."]}, "run_times": {"this_property": ["HSE06 single point with band energies, 2 runs (6 atoms, 196 k-points, bands at 8 k-points, spin-polarised): 3.5 to 3.7 min each on 16 vCPUs (AMD EPYC).", "PBEsol+U single point, 2 runs (6 atoms, 32 k-points, spin-polarised): 4 to 7 s each on 4 vCPUs (AMD EPYC).", "PBEsol+U search for the lowest filling of the orbitals (6 atoms, 32 k-points, spin-polarised, light settings): 6 s on 4 vCPUs (AMD EPYC).", "Together these used 2.0 vCPU-hours."]}}